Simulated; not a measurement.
{"formula": "Bi2Ge3Te6", "space_group": "R-3m", "property": "orbital make-up of the electronic states", "method": {"name": "r²SCAN+rVV10, with Löwdin's projections of the states", "program": "our DFT code", "known_error": "In our tests on 61 crystals, our DFT code and VASP agreed within 0.05 eV on a centre and 1 point on a share nine times in ten, but another choice of orbitals often changes a share by 10 to 60% of itself, and typically moves a centre by 0.1 eV, or by 0.3 for an early metal's d and 0.7 for a metal's p."}, "notes": ["Our DFT code projects the states on free atoms' orbitals, made orthogonal by Löwdin's method, and our own script averages over energy, so counts and shares are approximate.", "A shell's centre is the mean energy of the middle 80% of its filled states, over all its element's atoms, and its marks are the means around their 10% and 90% points. Its count includes its share of the bonds, so a formally empty shell has one too.", "Energies are from the valence-band top, and states are counted down to −17 eV. A shell may have gaps between its marks, so its centre is a mean and needn't be a level. Weight in a distant band can pull a mark far out, and the centre too.", "The shares of the highest filled and the lowest empty state are means over any states that are degenerate with them. Those within 0.3 eV can differ, since a flatter band nearby can outweigh that state.", "The rest of the states lies in shells that aren't named, such as most elements' outer s, or in no orbital, as between the atoms.", "These states are calculated without spin–orbit coupling, which would split Bi 6p and Te 5p, and could mix or swap the make-up of the band edges.", "The remaining notes are on the crystal's structure and ground state.", "The ground state's two gaps alone don't show whether spin–orbit coupling has inverted the bands.", "Without spin–orbit coupling, the gap in r²SCAN+rVV10 of a compound of Pb, Bi or Po can be far wider than the real one, as it is in PbTe and Bi₂Te₃.", "With spin–orbit coupling a gap in r²SCAN+rVV10 is usually too narrow, unless the bands are inverted, so it needn't be nearer the real one than the gap without."], "structure": {"cell": {"a": 4.282, "c": 62.696}, "sites": [["Bi", "6c", 0, 0, 0.4475], ["Ge", "3a", 0, 0, 0], ["Ge", "6c", 0, 0, 0.2795], ["Te", "6c", 0, 0, 0.0803], ["Te", "6c", 0, 0, 0.191], ["Te", "6c", 0, 0, 0.3602]], "relaxed_in": "r²SCAN+rVV10", "starting_structure": "a guess, made by putting other elements into another crystal's structure, and relaxing or resizing it with learned potentials"}, "values": {"filled_shells": {"Bi 6s": {"electrons_per_atom": 2.0, "centre_eV": -11.04, "lower_mark_eV": -13.2, "upper_mark_eV": -4.9}, "Bi 6p": {"electrons_per_atom": 2.6, "centre_eV": null, "lower_mark_eV": null, "upper_mark_eV": -1.8}, "Ge 4s": {"electrons_per_atom": 1.9, "centre_eV": -7.3, "lower_mark_eV": -10.9, "upper_mark_eV": -1.1}, "Ge 4p": {"electrons_per_atom": 2.1, "centre_eV": null, "lower_mark_eV": null, "upper_mark_eV": -1.4}, "Te 5s": {"electrons_per_atom": 1.8, "centre_eV": -11.1, "lower_mark_eV": -12.7, "upper_mark_eV": -7.0}, "Te 5p": {"electrons_per_atom": 4.2, "centre_eV": -2.63, "lower_mark_eV": -6.1, "upper_mark_eV": -0.7}}, "shares_within_0.3_eV_of_the_valence_band_top_percent": {"Te 5p": 71, "Ge 4s": 17, "Ge 4p": 4, "Bi 6p": 3, "Bi 6s": 2, "Te 5s": 1, "the rest": 2}, "shares_within_0.3_eV_of_the_conduction_band_bottom_percent": {"Ge 4p": 54, "Bi 6p": 23, "Te 5p": 14, "Te 5s": 5, "the rest": 4}, "shares_of_the_highest_filled_state_percent": {"Te 5p": 72, "Ge 4s": 15, "Bi 6s": 8, "Ge 4p": 1, "the rest": 3}, "shares_of_the_lowest_empty_state_percent": {"Ge 4p": 66, "Bi 6p": 17, "Te 5p": 13, "the rest": 3}}, "ground_state": {"method": "r²SCAN+rVV10", "program": "our DFT code", "energy_above_hull_meV_per_atom": 43, "magnetic_order": "none"}, "notes_on_the_results": {"notes": ["Part of Bi 6p lies far down, among the s bands, which pull its lower mark down to −9.3 eV, and can pull its centre too, which comes out at −3.80 eV, so neither is given as a value.", "Part of Ge 4p lies far down, among the s bands, which pull its lower mark down to −10.5 eV, and can pull its centre too, which comes out at −3.77 eV, so neither is given as a value."]}, "run_times": {"this_property": ["Our DFT code, r²SCAN+rVV10 single point with density of states (11 atoms, 8×8×8 k-mesh, 15×15×15 k-mesh for the density of states): 68 s on 16 vCPUs (AMD EPYC)."]}}